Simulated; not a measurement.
{"formula": "NbV3C2As2", "space_group": "P3m1", "property": "electric field gradients and quadrupole couplings", "method": {"name": "r²SCAN", "program": "dft", "known_error": "In our tests on 74 crystals, 83 quadrupole couplings of various elements lay typically 10% from the measured ones, and within 25% four times in five, though small ones can be far off."}, "notes": ["The gradients are for atoms at rest. Vzz is the tensor's principal value of largest size. A coupling is the size of eQVzz/h, for the isotope's tabulated quadrupole moment Q (Stone, IAEA, INDC(NDS)-0833, 2021). A site's number counts its element's sites in the structure's order."], "values": {"sites": {"Nb": {"Vzz_1e21_V_per_m2": 2.71, "asymmetry": 0.0, "isotope": "93Nb", "quadrupole_coupling_size_MHz": 21.0, "highest_NQR_line_MHz": 3.49}, "V1": {"Vzz_1e21_V_per_m2": 1.37, "asymmetry": 0.0, "isotope": "51V", "quadrupole_coupling_size_MHz": 1.72, "highest_NQR_line_MHz": 0.369}, "V2": {"Vzz_1e21_V_per_m2": 1.41, "asymmetry": 0.0, "isotope": "51V", "quadrupole_coupling_size_MHz": 1.78, "highest_NQR_line_MHz": 0.381}, "V3": {"Vzz_1e21_V_per_m2": 0.72, "asymmetry": 0.0, "isotope": "51V", "quadrupole_coupling_size_MHz": 0.905, "highest_NQR_line_MHz": 0.194}, "C1": {"Vzz_1e21_V_per_m2": 0.34, "asymmetry": 0.0}, "C2": {"Vzz_1e21_V_per_m2": 0.38, "asymmetry": 0.0}, "As1": {"Vzz_1e21_V_per_m2": -9.31, "asymmetry": 0.0, "Vzz_axis": "along c", "isotope": "75As", "quadrupole_coupling_size_MHz": 70.0, "highest_NQR_line_MHz": 35.0}, "As2": {"Vzz_1e21_V_per_m2": -6.98, "asymmetry": 0.0, "Vzz_axis": "along c", "isotope": "75As", "quadrupole_coupling_size_MHz": 52.5, "highest_NQR_line_MHz": 26.2}}}, "structure": {"cell": {"a": 3.174, "c": 11.4}, "sites": [["Nb", "1a", 0, 0, 0], ["V", "1a", 0, 0, 0.322], ["V", "1b", "1/3", "2/3", 0.4985], ["V", "1b", "1/3", "2/3", 0.8073], ["C", "1c", "2/3", "1/3", 0.4105], ["C", "1c", "2/3", "1/3", 0.8936], ["As", "1a", 0, 0, 0.6529], ["As", "1b", "1/3", "2/3", 0.1692]], "relaxed_in": "r²SCAN", "starting_structure": "a calculated one from the Open Quantum Materials Database"}, "ground_state": {"method": "r²SCAN", "program": "dft", "energy_above_hull_meV_per_atom": 41, "magnetic_order": "none"}, "notes_on_the_results": {"notes": ["By Löwdin's projections, As1's p orbital along the axis of Vzz holds 1.33 electrons, and the two across it 1.19 each on average; As2's p orbital along the axis of Vzz holds 1.30 electrons, and the two across it 1.19 each on average. These counts move charge from anions to cations, so they compare only between sites with like neighbours, and to about 0.03 electron. In our tests an imbalance of under 0.2 electron followed the gradient poorly.", "At Nb, V1, V2, V3, C1 and C2, a coarser mesh of k-points may change the gradient by up to a quarter, or by 0.04 × 10²¹ V/m² where it is small."]}, "run_times": {"this_property": ["r²SCAN single point with electric field gradients, 2 runs (8 atoms): 25 s (2,178 k-points) and 34 s (5,408 k-points) on 16 vCPUs (AMD EPYC).", "r²SCAN single point (8 atoms, 1,215 k-points): 37 s on 4 vCPUs (AMD EPYC).", "Together these used 18 vCPU-minutes."]}}